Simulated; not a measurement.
{"formula": "Co3N", "space_group": "P6_322", "property": "vacancy", "of": {"defect": "N vacancy", "charge": 0}, "method": {"name": "r²SCAN supercell, relaxed in a fixed cell", "program": "dft", "known_error": "In 25 pure metals the vacancy's energy was 0.3 eV from the measured one on average and up to 1.1 eV off; no alloy or metallic compound was checked, and of magnetic compounds only two oxides, whose O vacancies were 0.3 and 0.9 eV too high."}, "notes": ["It is in an antiferromagnetic supercell of 64 atoms that repeats every 9.1 Å.", "The remaining notes are on the crystal's structure and ground state.", "r²SCAN can give a metal moments that are too large, or that the real one lacks, and can choose the wrong order.", "r²SCAN puts the magnetic metals Cr, Fe and Co too low in energy beside many of their compounds, so this crystal's energy above the hull may be too high."], "caution": "The crystal's structure or ground state is in some doubt; see the notes after the results.", "structure": {"cell": {"a": 4.538, "c": 4.339}, "sites": [["Co", "6g", 0.3263, 0, 0], ["N", "2c", "1/3", "2/3", 0.25]], "relaxed_in": "r²SCAN", "starting_structure": "a calculated one from the Materials Cloud three-dimensional crystals database, as copied in the data set Massive Atomic Diversity"}, "values": {"formation_energy_with_its_atom_put_in_its_element_eV": -0.22, "the_same_with_no_atom_moved_eV": 0.17, "element_as": "N₂ molecules", "change_of_net_moment_muB": 3.6}, "ground_state": {"method": "r²SCAN", "program": "dft", "energy_above_hull_meV_per_atom": 174, "magnetic_order": "antiferromagnetic"}, "notes_on_the_results": {"notes": ["A magnetic order or a slight distortion makes its N atoms unlike, and this is the cheapest that was calculated. Since its energy is below zero, the perfect crystal would give up some N to the element.", "Relaxing moves the nearest atoms: 6 Co by 0.11 Å inwards.", "A learned potential (PET-OMat) gave DFT its first guesses, and found no other low minimum by pushing the atoms around this vacancy. Also relaxed: another N, 0.65 eV higher (its largest move is Co's 0.06 Å). That comparison is only on the relaxation's coarser k-points.", "The remaining notes are on the crystal's structure and ground state.", "In its magnetic order, a distortion shifts atoms by up to 0.03 Å, which is averaged out in the structure that is given."]}, "run_times": {"this_property": ["The learned potential PET-OMat, relaxations of a supercell with a vacancy (63 atoms, 2 defect positions): 23 s on 16 vCPUs (Intel Xeon).", "r²SCAN relaxation in a fixed cell, 3 runs (3×3×3 k-mesh, spin-polarised): from 2.7 min (63 atoms, 5 steps) to 5.1 min (64 atoms, 5 steps) on 16 vCPUs (AMD EPYC), summing to 12 min.", "r²SCAN single point (16 atoms, 960 k-points, spin-polarised): 10 s on one H100 GPU.", "r²SCAN single point (16 atoms, 108 k-points, spin-polarised): 31 s on 4 vCPUs (AMD EPYC).", "r²SCAN single point, 2 runs (63 atoms, 3×3×3 k-mesh, spin-polarised): 3.6 min each on 16 vCPUs (AMD EPYC).", "r²SCAN single point (63 atoms, 240 k-points, spin-polarised): 6.8 min on 32 vCPUs (AMD EPYC).", "Together these used 9.0 vCPU-hours and 10 s of an H100.", "Its runs, timed or not, include those on the perfect crystal, but not any shared ones behind its element's energy."]}}